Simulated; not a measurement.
{"formula": "LuHI2", "space_group": "P6_3/mmc", "property": "relaxed structure and formation energy", "method": {"name": "r²SCAN+rVV10", "program": "our DFT code", "known_error": "On layered crystals in our tests, it missed measured formation enthalpies by 0.08 eV per atom and volumes by 1.9% on average. Its competing phases and elements may have used any of our builds. Put on one zero, their energies agreed within 0.13 meV per atom in nine of ten, but about one magnetic run in fifty ended in another state."}, "notes": ["A learned potential took the relaxation's first steps, and DFT finished it. No distortion of lower symmetry was looked for, except any that an order of spins or orbitals brings, so the crystal may be unstable against one.", "The values with spin–orbit coupling rest on a further run, with no atom moved. All the others leave it out. In our tests on six compounds, our DFT code and VASP differed by 0.01 eV per atom on average in the coupling's effect on the formation energy.", "The hull is built from a list of measured and predicted phases of these elements, in the same method. Most of those were relaxed by a learned potential and then loosely by DFT, which in a few left the potential's cell as it was.", "The formation energy leaves out zero-point energy, which matters with so much hydrogen.", "The formation energy is relative to hcp Lu (ferromagnetic in r²SCAN+rVV10, unlike the real metal; the moments lower that metal by about 25 meV per Lu atom), H₂ molecules and solid I₂.", "Our list of phases has no other structure of this formula, so none was compared.", "The gap of a halide in r²SCAN+rVV10 is typically 25 to 35% too narrow, by our tests.", "With spin–orbit coupling a gap in r²SCAN+rVV10 is usually too narrow, so it needn't be nearer the real one than the gap without."], "structure": {"cell": {"a": 3.9, "c": 15.384}, "sites": [["Lu", "2b", 0, 0, 0.25], ["H", "2c", "1/3", "2/3", 0.25], ["I", "4f", "1/3", "2/3", 0.6148]], "relaxed_in": "r²SCAN+rVV10", "before_relaxation": {"source": "a calculated one from the Alexandria database", "space_group": "P6_3/mmc", "cell": {"a": 3.925, "c": 16.508}, "sites": [["Lu", "2b", 0, 0, 0.25], ["H", "2c", "1/3", "2/3", 0.25], ["I", "4f", "1/3", "2/3", 0.6238]]}}, "values": {"formation_energy_eV_per_atom": -1.278, "energy_above_hull_meV_per_atom": 0, "cohesive_energy_eV_per_atom": 3.74, "band_gap_eV": 3.16, "gap_is_direct": false, "least_direct_gap_eV": 3.51, "density_g_per_cm3": 7.04, "volume_Å3_per_atom": 25.33, "magnetic_order": "none", "formation_energy_with_spin_orbit_eV_per_atom": -1.262, "band_gap_with_spin_orbit_eV": 3.0, "least_direct_gap_with_spin_orbit_eV": 3.39, "dimensions_of_bonding": 2, "is_polar": false, "nearest_neighbours_Å": {"Lu–H": 2.25, "Lu–I": 3.06}, "neighbours": {"Lu": "3 H at 2.25 Å and 6 I at 3.06 Å [LuH₃I₆ tricapped trigonal prism]", "H": "3 Lu at 2.25 Å", "I": "3 Lu at 3.06 Å"}, "shortest_distances_of_other_pairs_Å": {"Lu–Lu": 3.9}, "lowest_mixture_of_other_formulas": [{"formula": "LuI3", "space_group": "R-3", "share_of_atoms": 0.667, "formation_energy_eV_per_atom": -1.539, "structure_is_by_analogy": true}, {"formula": "LuH3", "space_group": "P-3c1", "share_of_atoms": 0.333, "formation_energy_eV_per_atom": -0.712, "structure_is_from": "the Materials Project"}], "energy_above_that_mixture_meV_per_atom": -15}, "notes_on_the_results": {"notes": ["Through its 3 H and 6 I, Lu shares faces with 6 Lu.", "The strongest bonds, judged by their lengths, form layers, and the shortest contact between those is I–I at 4.19 Å.", "No moments survive from a start with parallel spins.", "The band gap is indirect, from a point near k = (0.03, 0, 0) to a point near k = (0.21, 0, 0). The least direct gap lies at a point near k = (0.12, 0, 0). Here k is in the reciprocal axes of the conventional cell."]}, "run_times": {"relaxation_and_ground_state": ["The learned potential PET-MAD, first guess at the structure, which DFT may not use (8 atoms): 13 s on 4 vCPUs (AMD EPYC).", "Our DFT code, r²SCAN+rVV10 single point, 2 runs (8 atoms): 11 s (50 k-points) and 18 s (72 k-points, spin-polarised) on 4 vCPUs (Intel Xeon).", "Our DFT code, r²SCAN+rVV10 relaxation (8 atoms, 72 k-points, 6 steps): 22 s on 4 vCPUs (Intel Xeon).", "Our DFT code, r²SCAN+rVV10 relaxation (8 atoms, 300 k-points, 4 steps): 7 s on 16 vCPUs (Intel Xeon).", "Our DFT code, r²SCAN+rVV10 single point with band energies, 3 runs (8 atoms, 72 k-points): from 14 s (bands at 24 k-points) to 25 s (bands at 57 k-points) on 4 vCPUs (Intel Xeon), summing to 56 s.", "Our DFT code, r²SCAN+rVV10+SOC single point with band energies, 2 runs (8 atoms, 50 k-points): 5 s (with a search for the band edges over many further k-points) and 20 s (bands at 12 k-points) on 16 vCPUs.", "Together these used 17 vCPU-minutes."]}}